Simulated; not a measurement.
{"title": "First ligand exchange, on hydroxylated α-Al₂O₃(0001), with 15.3 bridging OH per nm²: Si(nPr)Cl₃ binds at O–H and loses Cl as HCl", "sort": "first ligand exchange", "process": "Steps of this sort occur in an inhibitor's adsorption for area-selective deposition. These molecules and this surface are one of many combinations that were calculated for comparison, and need not be a working process.", "equation": "O–H* + Si(nPr)Cl₃ → O–Si(nPr)Cl₂* + HCl", "notation": "A star marks what is bound to the surface. nPr is propyl.", "surface": "hydroxylated α-Al₂O₃(0001), with 15.3 bridging OH per nm²", "molecules": ["Si(nPr)Cl₃, trichloro(propyl)silane", "HCl, hydrogen chloride"], "series": [{"series": "on several surfaces: Si(nPr)Cl₃ binds at X–H and loses Cl as HCl", "what_changes": "the surface", "here": "hydroxylated α-Al₂O₃(0001), with 15.3 bridging OH per nm²"}, {"series": "on hydroxylated α-Al₂O₃(0001), with 15.3 bridging OH per nm²: Si(nPr)L₃ binds at O–H and loses L as HL", "what_changes": "the ligand L", "here": "Cl"}, {"series": "on hydroxylated α-Al₂O₃(0001), with 15.3 bridging OH per nm²: a precursor of Si binds at O–H and loses Cl as HCl", "what_changes": "the rest of the precursor", "here": "Si(nPr)Cl₃"}], "method": {"slab": "The slab was cut from the bulk crystal, with 4 Al–O₃–Al layers, of which the lowest is held. Each outer Al was replaced by three H. Its back is bare and relaxed. The cell has r²SCAN+rVV10's own lattice constants. For this record DFT relaxed all but the 35 held atoms of the slab's 154 (Al₄₉H₂₁O₈₄), in a periodic cell of 12.58 by 12.58 Å at 120° (1.37 nm²) that is 27.5 Å high.", "dft": "Plane-wave PAW DFT in our DFT code, with a cutoff of 540 eV (around which the plane waves fade out), the Γ point alone, Gaussian smearing of 0.01 eV and a dipole correction. Each gas is one molecule in a box, at the same cutoff. Structures were converged on r²SCAN+rVV10's own forces, to 0.03 eV/Å unless a doubt says otherwise, by our optimiser, in which a learned potential only chooses the next point. Each energy is then a single point with a search for lower electronic states, magnetic ones included. The values in HSE06-D3(BJ), rev-vdW-DF2, RPBE and ωB97M-V are such single points on r²SCAN+rVV10's structures, and not those methods' own minima or saddles. RPBE has no dispersion term, so can put a state that dispersion binds, as it does a large adsorbed molecule, far too high.", "search": "Paths were searched with the potential PET-MAD (PET-MAD-S 1.6, learned from r²SCAN without spin), with D3(BJ) added. From 18 choices of reacting atoms it relaxed 224 poses with the bonds half made, tried to climb from 43 of them to saddles, and drove the bonds from 20 other starts, and found 26 paths, repeats included. The choices were of these sorts: at an OH bonded to two Al, with that group's own hydrogen; at an OH bonded to two Al, with the proton of a neighbour, an OH bonded to two Al. A second learned potential made 181 further searches for saddles and relaxed 200 poses of the adsorbed gas. The path that is given began as the second potential's proposal. 10 of the lowest paths were then tried in DFT. The record gives one that runs downhill from the gas if there is one, and otherwise the lowest, preferring those without side reactions. Each saddle has a negative curvature in DFT, and was followed down on both sides. A lower path, or another reaction altogether, may exist. Any barrier between the gas and the path's start wasn't searched for in DFT.", "zero_point_terms": "They are harmonic, from the vibrations of 15 atoms at and around the reacting bonds, with all the others held. Each is for r²SCAN+rVV10's own states, and needn't suit a method whose value is between others. None is given for a value whose free molecule isn't wholly among those atoms.", "warnings": "The optimiser's points go through the program's interface for dynamics, which can warn of a trajectory's energy whenever the search jumps to an unrelated structure. A real change of electronic state at a given structure shows against its single point, and is then listed as a doubt."}, "known_errors": ["This sort of step missed our check against measurements. Against 4 measured apparent activation energies, of silanes with silica's OH and of water with Al–CH₃, with zero-point terms added, r²SCAN+rVV10 was off by 0.27 eV on average (31% of their mean size), and too low in 2. On the same structures the error was 0.26 eV (30%) in HSE06-D3(BJ), 0.28 eV (33%) in rev-vdW-DF2, 0.48 eV (56%) in RPBE. Of 5 differences over 0.3 eV between those cases, r²SCAN+rVV10 had the right sign in 3, and was off by 0.45 eV (55%) on average. One reference was measured in supercritical CO₂, and one is our slope through two measured rates. No barrier of a metal precursor, or on a nitride, was checked. As a rough test of energies, one molecule's ligand exchanges in r²SCAN+rVV10 released this share of a whole cycle's measured heat, which includes the film's condensation: 72% for Al₂O₃.", "In 97 random steps of this kind, searched with one potential, a second search with twice the tries found a path more than 0.1 eV lower, or one with no barrier, in 16, where barriers averaged 0.9 eV. Three slower ones hadn't ended, and neither search can find a mechanism that wasn't among its routes.", "On our structures, mostly of non-metals, VASP's single points repeated 133 of r²SCAN+rVV10's barriers to 0.008 eV on average (1% of their mean size), and 159 reaction energies to 0.012 eV (1%). A finer k-mesh moved such values by under 0.01 eV on average (under 1%), and by 0.17 eV at most.", "Energies are electronic ones, extrapolated to no smearing, with no zero-point, thermal or entropy terms and no spin–orbit coupling. They hold for this slab and coverage, and the slab's size wasn't varied for this case."], "reacting_bonds": {"site_and_mechanism": "at an OH bonded to two Al, with the proton of a neighbour, an OH bonded to two Al", "bonds_to_form": ["H144–Cl167", "Si155–O128"], "bonds_to_break": ["O124–H144", "Si155–Cl167"], "pairs_that_the_search_drew_together": ["H151–O124"], "bonds_free_to_break_or_stay": ["O128–H151"]}, "outcome": "4 saddles were found on the path.", "values": [{"quantity": "barrier", "definition": "The energy of saddle 1 less that of the path's start. It's the path's largest rise from a minimum to a later saddle. In RPBE, another of the path's saddles or minima gives a larger value, which is the one given.", "eV": {"r²SCAN+rVV10": 1.19, "HSE06-D3(BJ)": 1.12, "rev-vdW-DF2": 1.11, "RPBE": 1.62, "ωB97M-V": 1.25}, "agreement": "The slab's 4 methods with dispersion span 0.14 eV, or 12% of r²SCAN+rVV10's value.", "zero_point_term_to_add_eV": {"r²SCAN+rVV10": -0.01}}, {"quantity": "saddle's energy from the gas", "definition": "The energy of saddle 1 less that of the reactants apart. It's negative where the saddle lies below the gas's level. In RPBE, another of the path's saddles or minima gives a larger value, which is the one given.", "eV": {"r²SCAN+rVV10": 0.5, "HSE06-D3(BJ)": 0.28, "rev-vdW-DF2": 0.49, "RPBE": 1.95, "ωB97M-V": 0.51}, "agreement": "The slab's 4 methods with dispersion agree on the sign, and span 0.23 eV, or 46% of r²SCAN+rVV10's value. RPBE, without dispersion, has the same sign as r²SCAN+rVV10."}, {"quantity": "reverse barrier, out of an earlier well", "definition": "The energy of saddle 1 less that of intermediate 5. It's the largest such rise on the way back from the path's end. In RPBE, another of the path's saddles or minima gives a larger value, which is the one given. Intermediate 5 comes before the step's own change is complete, and from the path's end back to it the largest rise is only 0.00 eV in r²SCAN+rVV10.", "eV": {"r²SCAN+rVV10": 1.31, "HSE06-D3(BJ)": 1.27, "rev-vdW-DF2": 1.19, "RPBE": 1.0, "ωB97M-V": 1.28}, "agreement": "The slab's 4 methods with dispersion span 0.12 eV, or 9% of r²SCAN+rVV10's value.", "zero_point_term_to_add_eV": {"r²SCAN+rVV10": 0.05}}, {"quantity": "largest rise", "definition": "Each method's own largest rise from one state to a later one, between the reactants and the products, among the states that it calculated. In r²SCAN+rVV10 it's from the path's start to saddle 1.", "eV": {"r²SCAN+rVV10": 1.19, "HSE06-D3(BJ)": 1.12, "rev-vdW-DF2": 1.11, "RPBE": 1.95, "ωB97M-V": 1.25}, "agreement": "The slab's 4 methods with dispersion span 0.14 eV, or 12% of r²SCAN+rVV10's value.", "zero_point_term_to_add_eV": {"r²SCAN+rVV10": -0.01}}, {"quantity": "adsorption energy", "definition": "The energy of the path's start less that of the reactants apart. It's negative where the gas binds, before it reacts. Only places near the reacting sites were searched.", "eV": {"r²SCAN+rVV10": -0.69, "HSE06-D3(BJ)": -0.84, "rev-vdW-DF2": -0.62, "RPBE": 0.33, "ωB97M-V": -0.74}, "agreement": "The slab's 4 methods with dispersion agree on the sign, and span 0.22 eV, or 32% of r²SCAN+rVV10's value. RPBE, without dispersion, has the opposite sign to r²SCAN+rVV10."}, {"quantity": "reaction energy", "definition": "The energy of the products apart less that of the reactants apart. It's negative where the step releases energy. The surface after was relaxed from this path's end, and may not be in its lowest form.", "eV": {"r²SCAN+rVV10": -0.23, "HSE06-D3(BJ)": -0.41, "rev-vdW-DF2": -0.16, "RPBE": 0.96, "ωB97M-V": -0.32}, "agreement": "The slab's 4 methods with dispersion agree on the sign, and span 0.25 eV, or 109% of r²SCAN+rVV10's value. RPBE, without dispersion, has the opposite sign to r²SCAN+rVV10."}, {"quantity": "reaction energy to the lowest product found", "definition": "The same equation's energy, to the lowest product of a separate search over sites and conformers, which a learned potential proposed and DFT relaxed. No path to that product was calculated. This case's series take this value. Its route or site, before it relaxed: at an OH bonded to two Al, with that group's own hydrogen. In it O114 is bonded to Si155, Al110 and Al100; Si155 is bonded to O114, C158, Cl166 and Cl168.", "eV": {"r²SCAN+rVV10": -0.46, "HSE06-D3(BJ)": -0.62, "rev-vdW-DF2": -0.38, "RPBE": 0.79, "ωB97M-V": -0.58}, "agreement": "The slab's 4 methods with dispersion agree on the sign, and span 0.24 eV, or 52% of r²SCAN+rVV10's value. RPBE, without dispersion, has the opposite sign to r²SCAN+rVV10."}, {"quantity": "reaction energy before anything leaves", "definition": "The energy of the path's end less that of the reactants apart.", "eV": {"r²SCAN+rVV10": -0.73, "HSE06-D3(BJ)": -0.9, "rev-vdW-DF2": -0.62, "RPBE": 1.0, "ωB97M-V": -0.7}, "agreement": "The slab's 4 methods with dispersion agree on the sign, and span 0.28 eV, or 38% of r²SCAN+rVV10's value. RPBE, without dispersion, has the opposite sign to r²SCAN+rVV10."}, {"quantity": "desorption energy of what leaves", "definition": "The energy of the products apart less that of the path's end. It includes the surface's relaxation afterwards, and no barrier to it was searched for.", "eV": {"r²SCAN+rVV10": 0.49, "HSE06-D3(BJ)": 0.49, "rev-vdW-DF2": 0.46, "RPBE": -0.03, "ωB97M-V": 0.39}, "agreement": "The slab's 4 methods with dispersion agree on the sign, and span 0.10 eV, or 20% of r²SCAN+rVV10's value.", "zero_point_term_to_add_eV": {"r²SCAN+rVV10": -0.05}}], "rate_constants": {"about": "log₁₀ of rates in s⁻¹ over one saddle at one site, by harmonic transition-state theory. Each takes its method's energies, and r²SCAN+rVV10's quantum vibrations of the atoms that the zero-point terms cover, with those under 50 cm⁻¹ raised to that. The spread is that of the methods with dispersion. It isn't the whole error, since tunnelling, other paths, anharmonic motion and the other atoms' entropy are left out. None is given where a barrier is too low for the theory, or from a molecule that the method binds by under 3kT. They haven't been checked against measurements, and aren't rates of growth or etching.", "tables": [{"of": "From the path's start over saddle 1. The molecule can desorb instead, so this doesn't rank gases by how readily they react. In RPBE another saddle or minimum gives a larger rise, so there the step is probably slower.", "rates": [{"celsius": 100, "log10_per_second": {"r²SCAN+rVV10": -4.3, "HSE06-D3(BJ)": -3.3, "rev-vdW-DF2": -3.2, "RPBE": null, "ωB97M-V": -5.1}, "spread_in_decades": 1.9}, {"celsius": 200, "log10_per_second": {"r²SCAN+rVV10": -0.9, "HSE06-D3(BJ)": -0.2, "rev-vdW-DF2": -0.1, "RPBE": null, "ωB97M-V": -1.6}, "spread_in_decades": 1.5}, {"celsius": 300, "log10_per_second": {"r²SCAN+rVV10": 1.3, "HSE06-D3(BJ)": 1.9, "rev-vdW-DF2": 1.9, "RPBE": null, "ωB97M-V": 0.7}, "spread_in_decades": 1.2}, {"celsius": 400, "log10_per_second": {"r²SCAN+rVV10": 2.8, "HSE06-D3(BJ)": 3.3, "rev-vdW-DF2": 3.4, "RPBE": null, "ωB97M-V": 2.3}, "spread_in_decades": 1.1}]}, {"of": "Backwards from intermediate 5 over saddle 1. In RPBE another saddle or minimum gives a larger rise, so there the step is probably slower.", "rates": [{"celsius": 100, "log10_per_second": {"r²SCAN+rVV10": -6.1, "HSE06-D3(BJ)": -5.6, "rev-vdW-DF2": -4.5, "RPBE": null, "ωB97M-V": -5.7}, "spread_in_decades": 1.6}, {"celsius": 200, "log10_per_second": {"r²SCAN+rVV10": -2.2, "HSE06-D3(BJ)": -1.8, "rev-vdW-DF2": -0.9, "RPBE": null, "ωB97M-V": -1.9}, "spread_in_decades": 1.3}, {"celsius": 300, "log10_per_second": {"r²SCAN+rVV10": 0.4, "HSE06-D3(BJ)": 0.7, "rev-vdW-DF2": 1.4, "RPBE": null, "ωB97M-V": 0.6}, "spread_in_decades": 1.0}, {"celsius": 400, "log10_per_second": {"r²SCAN+rVV10": 2.2, "HSE06-D3(BJ)": 2.5, "rev-vdW-DF2": 3.1, "RPBE": null, "ωB97M-V": 2.4}, "spread_in_decades": 0.9}]}]}, "notes": ["Where two minima follow each other on the path, the saddle between them wasn't located. They can differ in conformation or in bonding."], "states": {"about": "All of these are r²SCAN+rVV10's, unless a key names another method. An atom's number is its place in the cell, and a bonded neighbour is any atom within about 1.3 times the sum of the covalent radii, which at a saddle can be a mere contact. Energies count from the surface before the step, with any arriving gas far away. An imaginary wavenumber is from DFT's curvature along a direction that the optimiser's model gave, so its size is a lower limit. Stiff vibrations are the harmonic ones above 1300 cm⁻¹, of the atoms around the reacting bonds alone. A slab's gap and edges are those of the whole thin slab at its k-points, surface states and underside included, so they aren't the material's own. Where a molecule has no bound empty level, its LUMO is a state of its box. The dipole is the whole cell's, and is positive where its positive end is on top.", "in_order": [{"state": "the surface before the step", "is": "a minimum", "lengths_Å": {"O124–H144": 0.96, "H151–O124": 2.08, "O128–H151": 0.97}, "stiff_vibrations_per_cm": [3613, 3894], "bonded_neighbours_Å": {"O124": "H144 0.96, Al110 1.82, Al103 1.93", "O128": "H151 0.97, Al109 1.82, Al100 1.93", "H144": "O124 0.96", "H151": "O128 0.97"}, "bader_charges_e": {"O124": -1.44, "O128": -1.5, "H144": 0.57, "H151": 0.62}, "gap_eV": {"r²SCAN+rVV10": 5.0, "HSE06-D3(BJ)": 5.69}, "band_edges_from_the_vacuum_eV": {"r²SCAN+rVV10": {"highest_filled": -5.57, "lowest_empty": -0.57}, "HSE06-D3(BJ)": {"highest_filled": -6.32, "lowest_empty": -0.63}}, "dipole_e_Å": 0.84}, {"state": "the arriving gas", "is": "a molecule of SiC₃H₇Cl₃", "lengths_Å": {"Si155–Cl167": 2.04}, "stiff_vibrations_per_cm": [1429, 3012, 3055], "bonded_neighbours_Å": {"Si155": "C158 1.85, Cl166 2.04, Cl168 2.04, Cl167 2.04", "Cl167": "Si155 2.04"}, "bader_charges_e": {"Si155": 2.98, "Cl167": -0.78}, "homo_lumo_gap_eV": {"r²SCAN+rVV10": 7.27, "HSE06-D3(BJ)": 7.79}}, {"state": "the path's start", "is": "a minimum", "energy_eV": -0.69, "lengths_Å": {"H144–Cl167": 2.82, "Si155–O128": 3.75, "O124–H144": 0.96, "Si155–Cl167": 2.05, "H151–O124": 2.04, "O128–H151": 0.97}, "stiff_vibrations_per_cm": [1443, 2995, 3045, 3601, 3891], "bonded_neighbours_Å": {"O124": "H144 0.96, Al110 1.82, Al103 1.92", "O128": "H151 0.97, Al109 1.81, Al100 1.93", "H144": "O124 0.96", "H151": "O128 0.97", "Si155": "C158 1.84, Cl168 2.05, Cl167 2.05, Cl166 2.06", "Cl167": "Si155 2.05"}, "bader_charges_e": {"O124": -1.44, "O128": -1.5, "H144": 0.58, "H151": 0.63, "Si155": 2.97, "Cl167": -0.77, "sum over the atoms from the gas": 0.0}, "gap_eV": {"r²SCAN+rVV10": 4.89, "HSE06-D3(BJ)": 5.66}, "dipole_e_Å": 0.57}, {"state": "saddle 1", "is": "a saddle", "energy_eV": 0.5, "lengths_Å": {"H144–Cl167": 2.04, "Si155–O128": 1.82, "O124–H144": 0.97, "Si155–Cl167": 2.21, "H151–O124": 2.36, "O128–H151": 0.98}, "angles_deg": {"O124–H144–Cl167": 160, "Si155–Cl167–H144": 107, "Cl167–Si155–O128": 88, "H151–O128–Si155": 109}, "imaginary_wavenumber_per_cm": 56, "stiff_vibrations_per_cm": [1463, 3014, 3062, 3387, 3612], "bonded_neighbours_Å": {"O124": "H144 0.97, Al110 1.78, Al103 1.85", "O128": "H151 0.98, Si155 1.82, Al109 2.17", "H144": "O124 0.97", "H151": "O128 0.98", "Si155": "O128 1.82, C158 1.86, Cl168 2.17, Cl167 2.21, Cl166 2.22", "Cl167": "Si155 2.21"}, "bader_charges_e": {"O124": -1.51, "O128": -1.5, "H144": 0.61, "H151": 0.64, "Si155": 2.96, "Cl167": -0.76}, "gap_eV": {"r²SCAN+rVV10": 4.66, "HSE06-D3(BJ)": 5.46}, "dipole_e_Å": -0.47, "other_bonds_since_the_reactants": "Al100–O128 parted"}, {"state": "intermediate 1", "is": "a minimum", "energy_eV": -0.06, "lengths_Å": {"H144–Cl167": 2.15, "Si155–O128": 1.73, "O124–H144": 0.97, "Si155–Cl167": 2.27, "H151–O124": 2.29, "O128–H151": 1.0}, "other_bonds_since_the_reactants": "Al100–O128 parted"}, {"state": "saddle 2", "is": "a saddle", "energy_eV": 0.3, "lengths_Å": {"H144–Cl167": 1.9, "Si155–O128": 1.69, "O124–H144": 1.0, "Si155–Cl167": 3.26, "H151–O124": 1.8, "O128–H151": 1.01}, "angles_deg": {"O124–H144–Cl167": 168, "Si155–Cl167–H144": 75, "Cl167–Si155–O128": 92, "H151–O128–Si155": 112}, "imaginary_wavenumber_per_cm": 61, "stiff_vibrations_per_cm": [1342, 1435, 2858, 2948, 2992, 3029], "bonded_neighbours_Å": {"O124": "H144 1.00, Al110 1.80, Al103 1.91", "O128": "H151 1.01, Si155 1.69, Al109 2.18", "H144": "O124 1.00", "H151": "O128 1.01", "Si155": "O128 1.69, C158 1.86, Cl168 2.06, Cl166 2.11", "Cl167": "none"}, "bader_charges_e": {"O124": -1.52, "O128": -1.55, "H144": 0.61, "H151": 0.67, "Si155": 3.0, "Cl167": -0.77}, "gap_eV": {"r²SCAN+rVV10": 4.2, "HSE06-D3(BJ)": 4.83}, "dipole_e_Å": -0.22, "other_bonds_since_the_reactants": "Al100–O128 and Al109–O128 parted"}, {"state": "intermediate 2", "is": "a minimum", "energy_eV": -0.25, "lengths_Å": {"H144–Cl167": 3.25, "Si155–O128": 1.66, "O124–H144": 0.96, "Si155–Cl167": 5.67, "H151–O124": 2.33, "O128–H151": 1.06}, "other_bonds_since_the_reactants": "Al100–O128 parted"}, {"state": "intermediate 3", "is": "a minimum", "energy_eV": -0.24, "lengths_Å": {"H144–Cl167": 2.36, "Si155–O128": 1.67, "O124–H144": 0.97, "Si155–Cl167": 4.79, "H151–O124": 2.32, "O128–H151": 1.04}, "other_bonds_since_the_reactants": "Al100–O128 parted"}, {"state": "saddle 3", "is": "a saddle", "energy_eV": -0.11, "lengths_Å": {"H144–Cl167": 2.26, "Si155–O128": 1.66, "O124–H144": 0.99, "Si155–Cl167": 4.53, "H151–O124": 1.35, "O128–H151": 1.18}, "angles_deg": {"O124–H144–Cl167": 155, "Si155–Cl167–H144": 44, "Cl167–Si155–O128": 90, "H151–O128–Si155": 108}, "imaginary_wavenumber_per_cm": 792, "stiff_vibrations_per_cm": [1440, 1620, 3008, 3058, 3333], "bonded_neighbours_Å": {"O124": "H144 0.99, Al110 1.86, Al103 2.10", "O128": "H151 1.18, Si155 1.66, Al109 2.10", "H144": "O124 0.99", "H151": "O128 1.18", "Si155": "O128 1.66, C158 1.85, Cl168 2.04, Cl166 2.09", "Cl167": "none"}, "bader_charges_e": {"O124": -1.43, "O128": -1.58, "H144": 0.61, "H151": 0.65, "Si155": 3.04, "Cl167": -0.78}, "gap_eV": {"r²SCAN+rVV10": 4.72, "HSE06-D3(BJ)": 5.34}, "dipole_e_Å": -0.19, "other_bonds_since_the_reactants": "Al100–O128 parted"}, {"state": "intermediate 4", "is": "a minimum", "energy_eV": -0.79, "lengths_Å": {"H144–Cl167": 1.88, "Si155–O128": 1.61, "O124–H144": 1.04, "Si155–Cl167": 4.55, "H151–O124": 0.99, "O128–H151": 2.35}, "other_bonds_since_the_reactants": "Al100–O128 parted"}, {"state": "intermediate 5", "is": "a minimum", "energy_eV": -0.81, "lengths_Å": {"H144–Cl167": 1.76, "Si155–O128": 1.61, "O124–H144": 1.09, "Si155–Cl167": 4.49, "H151–O124": 0.99, "O128–H151": 2.34}, "stiff_vibrations_per_cm": [1458, 1579, 1762, 3006, 3053, 3291], "bonded_neighbours_Å": {"O124": "H151 0.99, H144 1.09, Al110 1.92, Al103 2.10", "O128": "Si155 1.61, Al109 1.87, Al100 2.31", "H144": "O124 1.09", "H151": "O124 0.99", "Si155": "O128 1.61, C158 1.86, Cl168 2.07, Cl166 2.11", "Cl167": "none"}, "bader_charges_e": {"O124": -1.41, "O128": -1.68, "H144": 0.6, "H151": 0.66, "Si155": 3.05, "Cl167": -0.73}, "gap_eV": {"r²SCAN+rVV10": 4.66, "HSE06-D3(BJ)": 5.3}, "dipole_e_Å": -0.24, "other_bonds_since_the_reactants": "Al100–O128 parted"}, {"state": "saddle 4", "is": "a saddle", "energy_eV": -0.72, "lengths_Å": {"H144–Cl167": 1.45, "Si155–O128": 1.6, "O124–H144": 1.38, "Si155–Cl167": 4.4, "H151–O124": 0.98, "O128–H151": 2.36}, "angles_deg": {"O124–H144–Cl167": 174, "Si155–Cl167–H144": 52, "Cl167–Si155–O128": 96, "H151–O128–Si155": 100}, "imaginary_wavenumber_per_cm": 94, "stiff_vibrations_per_cm": [1314, 1458, 3001, 3052, 3454], "bonded_neighbours_Å": {"O124": "H151 0.98, Al110 1.87, Al103 2.00", "O128": "Si155 1.60, Al109 1.86, Al100 2.36", "H144": "Cl167 1.45", "H151": "O124 0.98", "Si155": "O128 1.60, C158 1.86, Cl168 2.07, Cl166 2.11", "Cl167": "H144 1.45"}, "bader_charges_e": {"O124": -1.43, "O128": -1.67, "H144": 0.49, "H151": 0.64, "Si155": 3.05, "Cl167": -0.58}, "gap_eV": {"r²SCAN+rVV10": 5.46, "HSE06-D3(BJ)": 6.28}, "dipole_e_Å": -0.08, "other_bonds_since_the_reactants": "Al100–O128 parted"}, {"state": "the path's end", "is": "a minimum", "energy_eV": -0.73, "lengths_Å": {"H144–Cl167": 1.37, "Si155–O128": 1.6, "O124–H144": 1.59, "Si155–Cl167": 4.48, "H151–O124": 0.98, "O128–H151": 2.35}, "stiff_vibrations_per_cm": [1461, 1830, 3000, 3053, 3519], "bonded_neighbours_Å": {"O124": "H151 0.98, Al110 1.85, Al103 1.97", "O128": "Si155 1.60, Al109 1.86, Al100 2.37", "H144": "Cl167 1.37", "H151": "O124 0.98", "Si155": "O128 1.60, C158 1.86, Cl168 2.07, Cl166 2.11", "Cl167": "H144 1.37"}, "bader_charges_e": {"O124": -1.45, "O128": -1.67, "H144": 0.44, "H151": 0.63, "Si155": 3.05, "Cl167": -0.5}, "gap_eV": {"r²SCAN+rVV10": 5.46, "HSE06-D3(BJ)": 6.28}, "dipole_e_Å": 0.02, "other_bonds_since_the_reactants": "Al100–O128 parted"}, {"state": "the surface after the step", "is": "a minimum", "lengths_Å": {"Si155–O128": 1.6, "H151–O124": 0.97, "O128–H151": 2.31}, "stiff_vibrations_per_cm": [1468, 2999, 3049, 3652], "bonded_neighbours_Å": {"O124": "H151 0.97, Al110 1.81, Al103 1.90", "O128": "Si155 1.60, Al109 1.87, Al100 2.36", "H151": "O124 0.97", "Si155": "O128 1.60, C158 1.86, Cl168 2.08, Cl166 2.11"}, "bader_charges_e": {"O124": -1.5, "O128": -1.67, "H151": 0.62, "Si155": 3.05}, "gap_eV": {"r²SCAN+rVV10": 5.42, "HSE06-D3(BJ)": 6.19}, "band_edges_from_the_vacuum_eV": {"r²SCAN+rVV10": {"highest_filled": -6.28, "lowest_empty": -0.86}, "HSE06-D3(BJ)": {"highest_filled": -7.06, "lowest_empty": -0.87}}, "dipole_e_Å": 0.3, "other_bonds_since_the_reactants": "Al100–O128 parted"}, {"state": "the leaving gas", "is": "a molecule of HCl", "lengths_Å": {"H144–Cl167": 1.28}, "stiff_vibrations_per_cm": [2971], "bonded_neighbours_Å": {"H144": "Cl167 1.28", "Cl167": "H144 1.28"}, "bader_charges_e": {"H144": 0.29, "Cl167": -0.29}, "homo_lumo_gap_eV": {"r²SCAN+rVV10": 7.77, "HSE06-D3(BJ)": 8.29}}]}, "structures": {"about": "Positions in Å of the reacting groups and the atoms that hold them, with the vacuum along +z. The slab is periodic in its plane, so two bonded atoms may be printed a cell apart. The minima and saddles are r²SCAN+rVV10's.", "the path's start": "Al100 1.80 5.22 11.39; Al103 5.39 8.27 11.39; Al109 3.59 3.15 11.71; Al110 2.68 7.81 11.73; O124 4.22 7.31 12.55; O128 3.19 4.67 12.61; H144 4.39 7.49 13.48; H151 3.94 5.29 12.64; Si155 3.41 4.50 16.35; C156 0.01 6.90 15.82; C157 1.47 6.54 16.07; C158 1.73 5.04 15.84; H159 -0.64 6.40 16.54; H160 -0.31 6.59 14.82; H161 -0.15 7.98 15.92; H162 2.11 7.12 15.40; H163 1.75 6.82 17.08; H164 1.57 4.76 14.79; H165 1.02 4.44 16.43; Cl166 3.82 2.57 15.76; Cl167 4.88 5.71 15.61; Cl168 3.58 4.53 18.39", "saddle 1": "Al100 1.69 5.27 11.21; Al103 5.40 8.27 11.39; Al109 3.63 3.09 11.76; Al110 2.71 7.79 11.73; O124 4.25 7.30 12.47; O128 3.55 4.45 13.45; H144 4.45 7.19 13.41; H151 4.29 5.05 13.17; Si155 3.42 4.49 15.26; C156 -0.01 6.88 16.10; C157 1.47 6.53 15.94; C158 1.67 5.05 15.57; H159 -0.47 6.28 16.88; H160 -0.55 6.68 15.17; H161 -0.14 7.93 16.36; H162 1.92 7.19 15.19; H163 2.01 6.75 16.86; H164 1.06 4.79 14.70; H165 1.30 4.43 16.39; Cl166 3.29 2.27 15.27; Cl167 4.70 6.30 15.23; Cl168 4.20 4.24 17.26", "saddle 2": "Al100 1.68 5.27 11.22; Al103 5.40 8.24 11.39; Al109 3.64 3.10 11.71; Al110 2.72 7.80 11.73; O124 4.24 7.23 12.52; O128 3.44 4.69 13.21; H144 4.52 7.36 13.48; H151 3.99 5.48 12.91; Si155 3.25 4.64 14.88; C156 0.65 7.92 15.88; C157 2.05 7.37 15.60; C158 2.04 5.84 15.63; H159 0.29 7.61 16.87; H160 -0.07 7.55 15.14; H161 0.65 9.01 15.86; H162 2.41 7.76 14.65; H163 2.77 7.74 16.34; H164 1.11 5.47 15.17; H165 1.96 5.49 16.67; Cl166 2.14 2.91 15.35; Cl167 5.18 7.24 15.26; Cl168 5.05 4.03 15.68", "saddle 3": "Al100 1.67 5.25 11.24; Al103 5.41 8.27 11.39; Al109 3.65 3.16 11.73; Al110 2.68 7.78 11.70; O124 4.16 7.15 12.65; O128 3.48 4.77 13.07; H144 4.24 7.57 13.54; H151 3.93 5.83 12.82; Si155 3.36 4.64 14.72; C156 0.05 6.84 16.16; C157 1.51 6.57 15.82; C158 1.74 5.09 15.48; H159 -0.29 6.22 17.00; H160 -0.60 6.62 15.31; H161 -0.10 7.89 16.44; H162 1.83 7.24 15.02; H163 2.15 6.85 16.66; H164 0.97 4.73 14.79; H165 1.65 4.49 16.39; Cl166 3.75 2.68 15.35; Cl167 3.80 9.13 15.12; Cl168 4.89 5.72 15.54", "saddle 4": "Al100 1.72 5.21 11.33; Al103 5.41 8.30 11.37; Al109 3.60 3.13 11.77; Al110 2.69 7.75 11.72; O124 4.25 7.33 12.67; O128 3.22 4.48 12.99; H144 4.52 7.82 13.94; H151 4.55 6.40 12.68; Si155 3.11 4.48 14.60; C156 0.46 7.48 16.09; C157 1.81 6.90 15.70; C158 1.71 5.40 15.41; H159 0.05 6.97 16.96; H160 -0.26 7.36 15.27; H161 0.53 8.55 16.32; H162 2.21 7.47 14.85; H163 2.54 7.07 16.49; H164 0.82 5.17 14.81; H165 1.55 4.87 16.36; Cl166 2.93 2.54 15.41; Cl167 4.84 8.48 15.19; Cl168 4.90 5.05 15.47", "the path's end": "Al100 1.72 5.21 11.32; Al103 5.41 8.30 11.38; Al109 3.60 3.13 11.76; Al110 2.70 7.75 11.72; O124 4.25 7.34 12.66; O128 3.23 4.48 13.00; H144 4.62 7.87 14.11; H151 4.53 6.41 12.67; Si155 3.12 4.48 14.59; C156 0.58 7.59 16.05; C157 1.90 6.94 15.67; C158 1.74 5.43 15.41; H159 0.16 7.14 16.95; H160 -0.16 7.45 15.25; H161 0.70 8.66 16.23; H162 2.32 7.47 14.80; H163 2.64 7.09 16.46; H164 0.84 5.22 14.82; H165 1.58 4.93 16.37; Cl166 2.93 2.55 15.41; Cl167 4.97 8.51 15.27; Cl168 4.91 5.06 15.46"}, "run_times": ["search for the step's paths with the learned potential PET-MAD and D3(BJ) (168 atoms): 14,695 s on 16 vCPUs (AMD EPYC).", "first guesses at the step's saddles with the learned potential PET-MAD and D3(BJ) (168 atoms): 483 s on 16 vCPUs (AMD EPYC).", "searches for saddles and their ends with a learned potential, and not DFT, 3 runs (168 atoms): 57 to 715 s each on one shared H100.", "turning groups about their bonds, with no energies: 3 s on 4 vCPUs (AMD EPYC).", "relaxations with a learned potential, and not DFT, 2 runs (166 to 168 atoms): 41 to 44 s each on one shared H100.", "checks of the proposed structures with the learned potential PET-MAD and D3(BJ), 2 runs (168 atoms): 76 to 559 s each on 8 vCPUs (AMD EPYC).", "r²SCAN+rVV10 relaxation in our DFT code, with the learned potential PET-MAD choosing the steps, 11 runs (154 to 168 atoms): 34 to 153 s each on 16 vCPUs (AMD EPYC, Intel Xeon).", "r²SCAN+rVV10 single point in our DFT code, with a search for lower electronic states, 22 runs (154 to 168 atoms): 51 to 194 s each on 16 vCPUs (AMD EPYC, Intel Xeon).", "r²SCAN+rVV10 relaxation of a molecule in our DFT code, with the learned potential PET-MAD choosing the steps, 2 runs (2 to 14 atoms): 25 to 34 s each on 8 vCPUs (AMD EPYC).", "r²SCAN+rVV10 single point of a molecule in our DFT code, with a search for lower electronic states, 2 runs (2 to 14 atoms): 31 to 44 s each on 8 vCPUs (AMD EPYC).", "r²SCAN+rVV10 search for saddles and their ends in our DFT code, with the learned potential PET-MAD choosing the steps (168 atoms): 4,621 s on 16 vCPUs (AMD EPYC).", "search for the lowest product with the learned potential PET-MAD and D3(BJ) (168 atoms): 1,057 s on 16 vCPUs (AMD EPYC).", "rev-vdW-DF2 single point in our DFT code, with a search for lower electronic states, 2 runs (154 to 166 atoms): 34 to 155 s each on 16 vCPUs (AMD EPYC, Intel Xeon).", "RPBE single point in our DFT code, with a search for lower electronic states, 2 runs (154 to 166 atoms): 23 to 43 s each on 16 vCPUs (AMD EPYC).", "HSE06-D3(BJ) single point in our DFT code, with a search for lower electronic states, 2 runs (154 to 166 atoms): 17 to 21 s each on one H200.", "ωB97M-V single point in our DFT code, with a search for lower electronic states, 2 runs (154 to 166 atoms): 26 to 31 s each on one H200.", "rev-vdW-DF2 single point of a molecule in our DFT code, with a search for lower electronic states, 2 runs (2 to 14 atoms): 20 to 29 s each on 8 vCPUs (AMD EPYC, Intel Xeon).", "RPBE single point of a molecule in our DFT code, with a search for lower electronic states, 2 runs (2 to 14 atoms): 13 to 24 s each on 8 vCPUs (Intel Xeon).", "HSE06-D3(BJ) single point of a molecule in our DFT code, with a search for lower electronic states, 2 runs (2 to 14 atoms): 18 to 66 s each on 8 vCPUs (AMD EPYC, Intel Xeon).", "ωB97M-V single point of a molecule in our DFT code, with a search for lower electronic states, 2 runs (2 to 14 atoms): 78 to 222 s each on 8 vCPUs (AMD EPYC, Intel Xeon).", "rev-vdW-DF2 single points on 8 structures in our DFT code, with a search for lower electronic states (168 atoms): 635 s on 16 vCPUs (AMD EPYC).", "RPBE single points on 8 structures in our DFT code, with a search for lower electronic states (168 atoms): 213 s on 16 vCPUs (AMD EPYC).", "HSE06-D3(BJ) single points on 8 structures in our DFT code, with a search for lower electronic states (168 atoms): 105 s on one H200.", "ωB97M-V single points on 8 structures in our DFT code, with a search for lower electronic states (168 atoms): 202 s on one H200.", "r²SCAN+rVV10 force constants by finite differences in our DFT code, 9 runs (154 to 168 atoms): 310 to 1,154 s each on 16 vCPUs (AMD EPYC, Intel Xeon).", "r²SCAN+rVV10 force constants by finite differences in our DFT code, 2 runs (2 to 14 atoms): 45 to 361 s each on 8 vCPUs (AMD EPYC, Intel Xeon)."]}